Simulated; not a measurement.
{"formula": "TiMnPt6", "space_group": "P4/mmm", "property": "electric field gradients and quadrupole couplings", "method": {"name": "r²SCAN", "program": "dft", "known_error": "These runs use the DFT code's usual PAW data, as the ground state did."}, "notes": ["The gradients are for atoms at rest. Vzz is the tensor's principal value of largest size. A coupling is the size of eQVzz/h, for the isotope's tabulated quadrupole moment Q (Stone, IAEA, INDC(NDS)-0833, 2021). A site's number counts its element's sites in the structure's order.", "Spin–orbit coupling is left out, which can move the gradients at and beside Pt. In our tests it moved some heavy elements' by next to nothing, and Bi's in Bi₂Se₃ by over half.", "The gradients are those of the magnetic state, whose order, uneven filling of the orbitals or slight distortion can give a site a gradient or an asymmetry that the structure's symmetry forbids. Where it makes a site's atoms differ, the largest is given. An NQR line leaves out the hyperfine field of that order, which would split it.", "The remaining notes are on the crystal's structure and ground state.", "r²SCAN can give a metal moments that are too large, or that the real one lacks, and can choose the wrong order."], "caution": "Some of these results are doubtful; see the notes after them.", "structure": {"cell": {"a": 3.92, "c": 7.815}, "sites": [["Ti", "1a", 0, 0, 0], ["Mn", "1b", 0, 0, 0.5], ["Pt", "1c", 0.5, 0.5, 0], ["Pt", "1d", 0.5, 0.5, 0.5], ["Pt", "4i", 0, 0.5, 0.2459]], "relaxed_in": "r²SCAN", "starting_structure": "a calculated one from the Alexandria database"}, "values": {"sites": {"Ti": {"Vzz_1e21_V_per_m2": -0.32, "asymmetry": 0.0, "isotope": "49Ti", "quadrupole_coupling_size_MHz": 1.9, "highest_NQR_line_MHz": 0.406}, "Mn": {"Vzz_1e21_V_per_m2": 0.73, "asymmetry": 0.0, "isotope": "55Mn", "quadrupole_coupling_size_MHz": 5.83, "highest_NQR_line_MHz": 1.75}, "Pt1": {"Vzz_1e21_V_per_m2": -8.11, "asymmetry": 0.0, "Vzz_axis": "along c"}, "Pt2": {"Vzz_1e21_V_per_m2": -2.15, "asymmetry": 0.0, "Vzz_axis": "along c"}, "Pt3": {"Vzz_1e21_V_per_m2": -5.21, "asymmetry": 0.33, "Vzz_axis": "at right angles to c"}}}, "ground_state": {"method": "r²SCAN", "program": "dft", "energy_above_hull_meV_per_atom": 0, "magnetic_order": "ferromagnetic"}, "notes_on_the_results": {"notes": ["By Löwdin's projections in the DFT code, Pt1's d orbitals hold 8.94 electrons, and dxy + dx²−y² − (dxz + dyz)/2 − dz² is +0.02, with z along the axis of Vzz; Pt2's d orbitals hold 9.03 electrons, and dxy + dx²−y² − (dxz + dyz)/2 − dz² is +0.10, with z along the axis of Vzz; Pt3's d orbitals hold 8.97 electrons, and dxy + dx²−y² − (dxz + dyz)/2 − dz² is +0.06, with z along the axis of Vzz. These counts move charge from anions to cations, so they compare only between sites with like neighbours, and to about 0.03 electron. A positive imbalance makes Vzz more positive, but uneven p orbitals, which aren't counted, often outweigh it.", "The gradient at Pt1, Pt2 and Pt3 is what is left of large parts that cancel.", "At Ti and Mn, a coarser mesh of k-points may change the gradient by up to a quarter, or by 0.04 × 10²¹ V/m² where it is small.", "We haven't compared a gradient at Pt1, Pt2 and Pt3 with measurement, so the known error doesn't cover it."]}, "run_times": {"this_property": ["r²SCAN single point with electric field gradients (8 atoms, 3,150 k-points, spin-polarised): 38 s on 16 vCPUs (Intel Xeon).", "r²SCAN single point with electric field gradients on a coarser k-mesh as a check (8 atoms, 1,536 k-points, spin-polarised): 3.4 min on 4 vCPUs (Intel Xeon).", "r²SCAN single point (8 atoms, 784 k-points, spin-polarised): 83 s on 4 vCPUs (AMD EPYC).", "Together these used 29 vCPU-minutes."]}}